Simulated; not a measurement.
{"formula": "Ba6Os2ON6", "space_group": "R-3", "property": "orbital make-up of the electronic states", "method": {"name": "r²SCAN, with Löwdin's projections of the states", "program": "our DFT code", "known_error": "In our tests on 61 crystals, our DFT code and VASP agreed within 0.05 eV on a centre and 1 point on a share nine times in ten, but another choice of orbitals often changes a share by 10 to 60% of itself, and typically moves a centre by 0.1 eV, or by 0.3 for an early metal's d and 0.7 for a metal's p."}, "notes": ["Our DFT code projects the states on free atoms' orbitals, made orthogonal by Löwdin's method, and our own script averages over energy, so counts and shares are approximate.", "A shell's centre is the mean energy of the middle 80% of its filled states, over all its element's atoms, and its marks are the means around their 10% and 90% points. Its count includes its share of the bonds, so a formally empty shell has one too.", "What a shell has below the lowest energy that is counted, as in the 2s bands of N, O and F, is left out, so its count can be short.", "Energies are from the Fermi level, and states are counted down to −12 eV, or −17 for Ba 5p. A shell may have gaps between its marks, so its centre is a mean and needn't be a level. Weight in a distant band can pull a mark far out, and the centre too.", "Densities of states are of both spins, and are converged to about 5%, except beside narrow peaks and in dips. Those at the Fermi level are averaged over about 0.1 eV, so beside a steep edge they take in its tail.", "The rest of the states lies in shells that aren't named, such as most elements' outer s, or in no orbital, as between the atoms. Most metals' empty p shells aren't projected on, so their neighbours' counts and shares take in part of that weight.", "The empty d shell of Ba is projected on for the shares, and not for the counts.", "The d shell of Ba is wide enough to take in part of the neighbours' states, so its weight at the Fermi level can be too high.", "These states are calculated without spin–orbit coupling, which would split Ba 5p and Os 5d.", "The remaining notes are on the crystal's structure and ground state.", "The magnetic orders were compared without spin–orbit coupling, which is strong on Os, and can change which is lowest.", "r²SCAN can give a metal moments that are too large, or that the real one lacks, and can choose the wrong order."], "caution": "The crystal's structure or ground state is in some doubt; see the notes after the results.", "values": {"filled_shells": {"Ba 5p": {"electrons_per_atom": 5.9, "centre_eV": -13.75, "lower_mark_eV": -14.7, "upper_mark_eV": -13.3}, "Os 5d": {"electrons_per_atom": 5.8, "centre_eV": -4.64, "lower_mark_eV": -6.1, "upper_mark_eV": -1.4}, "O 2p": {"electrons_per_atom": 5.3, "centre_eV": -3.69, "lower_mark_eV": -3.8, "upper_mark_eV": -3.3}, "N 2p": {"electrons_per_atom": 4.3, "centre_eV": -3.95, "lower_mark_eV": -5.9, "upper_mark_eV": -2.3}}, "states_at_the_fermi_level_per_eV_per_atom": 0.26, "mean_states_per_eV_per_atom_in_ranges_from_the_fermi_level": {"−1.5 to 0 eV": 0.18, "−0.3 to 0 eV": 0.25, "0 to 0.3 eV": 0.23, "0 to 1.5 eV": 0.41}, "shares_at_the_fermi_level_percent": {"N 2p": 42, "Os 5d": 39, "Ba 5d": 14, "the rest": 4}, "states_at_the_fermi_level_per_eV_per_atom_of_its_element": {"Ba 5d": 0.092, "Os 5d": 0.75, "O 2p": 0.014, "N 2p": 0.27}}, "structure": {"cell": {"a": 8.087, "c": 17.32}, "sites": [["Ba", "18f", 0.0146, 0.4317, 0.7482], ["Os", "6c", 0, 0, 0.2492], ["O", "3a", 0, 0, 0], ["N", "18f", 0.0061, 0.2277, 0.2486]], "relaxed_in": "r²SCAN", "starting_structure": "a calculated one from the Materials Project"}, "ground_state": {"method": "r²SCAN", "program": "our DFT code", "energy_above_hull_meV_per_atom": 0, "magnetic_order": "ferromagnetic", "kind_of_order_is_decided_in_this_method": false}, "notes_on_the_results": {"notes": ["Within 1.5 eV of the Fermi level the density of states, per eV and atom and averaged over about 0.1 eV, is highest (0.62) at −0.50 eV. It stays above half of that from −0.62 to −0.28 eV. Unaveraged, it is under 0.002, as in a gap or a very light band, from about −2.28 to −0.73 eV.", "The remaining notes are on the crystal's structure and ground state.", "The magnetic order is undecided, since the lowest states are too close to rank with confidence.", "A distortion to a lower symmetry strains the crystal by up to 0.6% and shifts atoms by up to 0.04 Å, which is averaged out in the structure that is given."]}, "run_times": {"this_property": ["Our DFT code, r²SCAN single point with density of states, 2 runs (15 atoms, 6×6×6 k-mesh, 10×10×10 k-mesh for the density of states, spin-polarised): 3.4 to 3.5 min each on 16 vCPUs (AMD EPYC).", "Of these, the runs added for the analysis of the shells (methods run: r²SCAN) used 54 vCPU-minutes.", "Of these, the runs added for the analysis of the Fermi level (methods run: r²SCAN) used 55 vCPU-minutes.", "A calculation may also rest on runs that weren't added for it."]}}